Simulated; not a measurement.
{"formula": "Sc3GaAl", "space_group": "Cmcm", "property": "relaxed structure and formation energy", "method": {"name": "r²SCAN", "program": "dft", "known_error": "On alloys and other crystals with few anions or none in our tests, it missed measured formation enthalpies by 0.05 eV per atom and volumes by 1.5% on average. Its competing phases and elements may have used any of our builds. Put on one zero, their energies agreed within 0.13 meV per atom in nine of ten, but about one magnetic run in fifty ended in another state."}, "notes": ["A learned potential took the relaxation's first steps, and DFT finished it. No distortion of lower symmetry was looked for, except any that an order of spins or orbitals brings, so the crystal may be unstable against one.", "The hull is built from a list of measured and predicted phases of these elements, in the same method. Most of those were relaxed by a learned potential and then loosely by DFT, which in a few left the potential's cell as it was.", "In our tests the cohesive energies of 22 transition metals missed by 0.4 eV per atom on average, and a compound carries its elements' errors in proportion.", "The states at the Fermi level are averaged over about 0.1 eV.", "A label such as Sc1 counts that element's sites, in the structure's order.", "The formation energy is relative to hcp Sc (ferromagnetic in r²SCAN, unlike the real metal; the moments lower that metal by about 40 meV per Sc atom), α-Ga and fcc Al.", "Our list of phases has no other structure of this formula, so none was compared.", "r²SCAN can give a metal moments that are too large, or that the real one lacks, and can choose the wrong order."], "caution": "Some of these results are doubtful; see the notes after them.", "values": {"formation_energy_eV_per_atom": -0.447, "energy_above_hull_meV_per_atom": 83, "cohesive_energy_eV_per_atom": 4.15, "band_gap_eV": 0.0, "states_at_fermi_level_per_eV_per_atom": 0.47, "unenhanced_sommerfeld_coefficient_mJ_per_K2_per_mol_of_atoms": 1.1, "density_g_per_cm3": 3.82, "volume_Å3_per_atom": 20.15, "magnetic_order": "ferromagnetic", "kind_of_order_is_decided_in_this_method": false, "net_moment_μB_per_formula_unit": 1.36, "dimensions_of_bonding": 3, "is_polar": false, "nearest_neighbours_Å": {"Sc–Al": 2.9, "Sc–Ga": 2.9}, "neighbours": {"Sc1": "2 Al at 2.91 Å, 2 Ga at 2.92 Å and 9 Sc at 3.18 to 3.38 Å", "Sc2": "4 Ga at 2.93 Å, 4 Al (2 at 2.93 and 2 at 2.94 Å) and 6 Sc (1 at 3.36, 4 at 3.37 and 1 at 3.38 Å)", "Sc3": "2 Al at 2.90 Å, 2 Ga at 2.90 Å and 9 Sc at 3.20 to 3.37 Å", "Ga": "8 Sc (2 at 2.90, 2 at 2.92 and 4 at 2.93 Å)", "Al": "8 Sc at 2.90 to 2.94 Å"}, "shortest_distances_of_other_pairs_Å": {"Ga–Al": 3.37}, "lowest_mixture_of_other_formulas": [{"formula": "Sc3Ga2", "space_group": "I4/mcm", "share_of_atoms": 0.5, "formation_energy_eV_per_atom": -0.643, "structure_is_from": "the Materials Project"}, {"formula": "Sc2Al", "space_group": "P6_3/mmc", "share_of_atoms": 0.3, "formation_energy_eV_per_atom": -0.376, "structure_is_from": "the Materials Project"}, {"formula": "ScAl", "space_group": "Pbam", "share_of_atoms": 0.2, "formation_energy_eV_per_atom": -0.479, "structure_is_from": "OQMD"}], "energy_above_that_mixture_meV_per_atom": 83}, "structure": {"cell": {"a": 4.769, "b": 17.741, "c": 4.764}, "sites": [["Sc", "4c", 0, 0.0594, 0.25], ["Sc", "4c", 0, 0.2498, 0.25], ["Sc", "4c", 0, 0.4393, 0.25], ["Ga", "4c", 0, 0.654, 0.25], ["Al", "4c", 0, 0.8462, 0.25]], "relaxed_in": "r²SCAN", "before_relaxation": {"source": "a calculated one from the Alexandria database", "space_group": "Cmcm", "cell": {"a": 4.751, "b": 18.007, "c": 4.751}, "sites": [["Sc", "4c", 0, 0.0588, 0.25], ["Sc", "4c", 0, 0.2498, 0.25], ["Sc", "4c", 0, 0.4399, 0.25], ["Ga", "4c", 0, 0.6543, 0.25], ["Al", "4c", 0, 0.8462, 0.25]]}}, "notes_on_the_results": {"notes": ["The magnetic order is undecided, since the lowest states are too close to rank with confidence."]}, "run_times": {"relaxation_and_ground_state": ["The learned potential PET-MAD, first guess at the structure, which DFT may not use (10 atoms): 13 s on 4 vCPUs (AMD EPYC).", "r²SCAN single point, 6 runs (10 atoms): from 12 s (224 k-points, light settings) to 31 s (224 k-points, spin-polarised, light settings) on 4 vCPUs, summing to 2.0 min.", "r²SCAN single point, 15 runs (spin-polarised): from 8 s (10 atoms, 288 k-points, light settings) to 53 s (40 atoms, 56 k-points, light settings) on 16 vCPUs, summing to 6.5 min.", "r²SCAN relaxation, 2 runs (224 k-points, spin-polarised, 5 steps): 17 s (10 atoms) and 93 s (20 atoms) on 16 vCPUs (AMD EPYC).", "r²SCAN single point, 3 runs (10 atoms, 224 k-points, spin-polarised, light settings): 1.8 to 2.5 min each on 4 vCPUs, summing to 6.5 min.", "r²SCAN single point, 4 runs (20 atoms, spin-polarised, light settings): from 37 s (112 k-points) to 78 s (128 k-points) on 16 vCPUs, summing to 3.4 min.", "r²SCAN single point with band energies (10 atoms, 448 k-points, bands at 202 k-points, spin-polarised): 24 s on 16 vCPUs (AMD EPYC).", "Together these used 3.8 vCPU-hours."]}}